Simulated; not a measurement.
{"formula": "MgV8O20", "space_group": "Pm", "property": "band gap", "method": {"name": "HSE06, without phonons or spin–orbit coupling", "program": "dft", "known_error": "In our tests on seven magnetic oxides of Ti or V, HSE06's gap was 0.9 to 2.2 eV wider than the measured one."}, "notes": ["Those differ slightly, which adds to the error of any difference between the runs, and can by itself fail a check.", "The least direct gap is taken within one spin.", "HSE06 can hold up moments and open a false gap in a compound that is really a metal, as many with one d electron or a mixed valence are.", "Coordinates of k are in the reciprocal axes of the conventional cell.", "The remaining notes are on the crystal's structure and ground state.", "r²SCAN+U+rVV10 can choose the wrong magnetic order, or give one to a crystal that really has none.", "A U can give moments to a compound with one d electron that really has none, as it does the metal SrVO₃, and VO₂, whose ions really pair."], "caution": "The crystal's structure or ground state is in some doubt; see the notes after the results.", "structure": {"cell": {"a": 9.811, "b": 3.564, "c": 10.162, "beta": 89.81}, "sites": [["Mg", "1a", -0.0003, 0, 0.0032], ["V", "1a", 0.0807, 0, 0.3972], ["V", "1a", 0.272, 0, 0.7559], ["V", "1a", 0.5815, 0, 0.6663], ["V", "1a", 0.7776, 0, 0.2873], ["V", "1b", 0.0189, 0.5, 0.7592], ["V", "1b", 0.2131, 0.5, 0.1915], ["V", "1b", 0.5223, 0.5, 0.2603], ["V", "1b", 0.7178, 0.5, 0.8741], ["O", "1a", 0.0733, 0, 0.8171], ["O", "1a", 0.1445, 0, 0.5403], ["O", "1a", 0.2166, 0, 0.2552], ["O", "1a", 0.3526, 0, 0.8894], ["O", "1a", 0.4058, 0, 0.6348], ["O", "1a", 0.5857, 0, 0.2395], ["O", "1a", 0.6537, 0, 0.5278], ["O", "1a", 0.716, 0, 0.8148], ["O", "1a", 0.872, 0, 0.1551], ["O", "1a", 0.9005, 0, 0.4138], ["O", "1b", 0.0867, 0.5, 0.3418], ["O", "1b", 0.1113, 0.5, 0.0584], ["O", "1b", 0.2198, 0.5, 0.7297], ["O", "1b", 0.3925, 0.5, 0.1448], ["O", "1b", 0.441, 0.5, 0.3945], ["O", "1b", 0.5867, 0.5, 0.7277], ["O", "1b", 0.6436, 0.5, 0.0118], ["O", "1b", 0.7287, 0.5, 0.3062], ["O", "1b", 0.8964, 0.5, 0.9117], ["O", "1b", 0.9158, 0.5, 0.6401]], "relaxed_in": "r²SCAN+U+rVV10 (U = 1 eV on V)", "starting_structure": "a calculated one from the Materials Project"}, "values": {"band_gap_eV": 0.98, "gap_type": "indirect", "valence_top_at": "zone-boundary point k = (0, 0.5, 0)", "conduction_bottom_at": "zone-boundary point k = (0.5, 0, 0.5)", "least_direct_gap_eV": 1.5, "least_direct_gap_at": "zone-boundary point k = (0.5, 0, 0.5)", "sizes_of_the_largest_moments_within_atomic_spheres_μB": {"V": 0.68, "O": 0.1}}, "ground_state": {"method": "r²SCAN+U+rVV10", "program": "dft", "energy_above_hull_meV_per_atom": 48, "band_gap_eV": 0.0, "magnetic_order": "ferromagnetic", "kind_of_order_is_decided_in_this_method": false}, "notes_on_the_results": {"notes": ["Both edges belong to the majority spin.", "The structure was relaxed as a metal's, since r²SCAN+U+rVV10 leaves it no gap.", "The remaining notes are on the crystal's structure and ground state.", "The magnetic order is undecided, since the lowest states are too close to rank with confidence.", "The ground state's Fermi level lies about 0.6 eV above a gap of about 1.5 eV, with 2 electrons between them for every 29 atoms.", "The crystal comes out as a metal with its U, which suits insulators: a U favours moments, and an order of charges or orbitals that would open a gap can be missed."]}, "run_times": {"this_property": ["HSE06 single point with band energies, 2 runs (29 atoms, 48 k-points, spin-polarised): 2.9 min (bands at 3 k-points) and 4.3 min (bands at 5 k-points) on 16 vCPUs (AMD EPYC).", "PBEsol+U single point, 2 runs (29 atoms, 6 k-points, spin-polarised): 13 to 14 s each on 4 vCPUs (AMD EPYC).", "PBEsol+U search for the lowest filling of the orbitals (29 atoms, 6 k-points, spin-polarised, light settings): 42 s on 4 vCPUs (AMD EPYC).", "HSE06 single point with band energies (29 atoms, 48 k-points, bands at 3 k-points, spin-polarised): 6.6 min on 32 vCPUs (AMD EPYC).", "Together these used 5.5 vCPU-hours."]}}